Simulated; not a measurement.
{"series": "The ions of BFₙ(NH2), in the gas", "what_changes": "the number of F ligands, n", "about": "These values are gathered from the members' own records, and the series may have further members that aren't given here. A pair of members is compared in the methods that have both. The methods disagree on it if two put it in opposite orders, each by more than any stated margin, and it's otherwise too close to tell if one is within that margin. Signs are counted likewise. A percentage is null where the mean size is within the margin. Agreement between methods doesn't show that they're right.", "quantities": [{"quantity": "the vertical ionisation energy, in eV", "methods_and_checks": ["Single points in PySCF, in a triple-zeta basis with diffuse functions (quadruple zeta for CCSD(T)), on ωB97X-D3(BJ) structures, with a shared spin–orbit shift and, unless the value is vertical, zero-point energy. A member may never have been made. The check that follows covers only the members that are marked as within it. On 58 measured vertical ionisation energies of main-group molecules (all closed-shell, and mostly halides, hydrides and organics), ωB97M-V is off by a mean of 0.14 eV (1.3%), which passes the limit of 3% that was set beforehand, as do its trends."], "members": [{"member": "B(NH2)", "note": "It's within the check.", "ωB97M-V": 9.12, "PBE0-D3(BJ)": 8.87, "r²SCAN-D4": 8.71, "B2GP-PLYP-D3(BJ)": 8.92, "CCSD(T)": 9.14}, {"member": "BF(NH2)", "ωB97M-V": 8.66, "PBE0-D3(BJ)": 8.93, "r²SCAN-D4": 8.96, "B2GP-PLYP-D3(BJ)": 8.83, "CCSD(T)": 8.83}, {"member": "BF2(NH2)", "note": "It's within the check.", "ωB97M-V": 11.49, "PBE0-D3(BJ)": 11.4, "r²SCAN-D4": 11.26, "B2GP-PLYP-D3(BJ)": 11.48, "CCSD(T)": 11.56}], "agreement": {"margin": 0.05, "all methods": {"on_each_member's_sign": {"agree": 3, "disagree": 0}, "on_each_pair's_order": {"agree": 2, "disagree": 1}}, "PBE0-D3(BJ) against ωB97M-V": {"on_each_member's_sign": {"agree": 3, "disagree": 0}, "on_each_pair's_order": {"agree": 2, "disagree": 1}, "mean_difference": -0.0233, "mean_absolute_difference_as_percent_of_the_mean_size": 2.1, "mean_absolute_difference_in_changes_between_members_as_percent_of_their_mean_size": 18.4}, "r²SCAN-D4 against ωB97M-V": {"on_each_member's_sign": {"agree": 3, "disagree": 0}, "on_each_pair's_order": {"agree": 2, "disagree": 1}, "mean_difference": -0.113, "mean_absolute_difference_as_percent_of_the_mean_size": 3.2, "mean_absolute_difference_in_changes_between_members_as_percent_of_their_mean_size": 25.1}, "B2GP-PLYP-D3(BJ) against ωB97M-V": {"on_each_member's_sign": {"agree": 3, "disagree": 0}, "on_each_pair's_order": {"agree": 3, "disagree": 0}, "mean_difference": -0.0133, "mean_absolute_difference_as_percent_of_the_mean_size": 1.3, "mean_absolute_difference_in_changes_between_members_as_percent_of_their_mean_size": 13.1}, "CCSD(T) against ωB97M-V": {"on_each_member's_sign": {"agree": 3, "disagree": 0}, "on_each_pair's_order": {"agree": 3, "disagree": 0}, "mean_difference": 0.0867, "mean_absolute_difference_as_percent_of_the_mean_size": 0.9, "mean_absolute_difference_in_changes_between_members_as_percent_of_their_mean_size": 5.3}}}, {"quantity": "the adiabatic ionisation energy, in eV", "methods_and_checks": ["Single points in PySCF, in a triple-zeta basis with diffuse functions (quadruple zeta for CCSD(T)), on ωB97X-D3(BJ) structures, with a shared spin–orbit shift and, unless the value is vertical, zero-point energy. A member may never have been made. Each ion has the lowest form that any start reached. Other isomers weren't searched for, and may lie lower. The check that follows covers only the members that are marked as within it. On 34 measured adiabatic ionisation energies of main-group molecules (mostly small hydrides, halides and alkyls, and none of Ga, In, Sn or Zn), ωB97M-V is off by a mean of 0.16 eV (1.6%), which passes the limit of 3% that was set beforehand, as do its trends."], "members": [{"member": "B(NH2)", "ωB97M-V": 9.04, "PBE0-D3(BJ)": 8.78, "r²SCAN-D4": 8.63, "B2GP-PLYP-D3(BJ)": 8.84, "CCSD(T)": 9.07}, {"member": "BF(NH2)", "ωB97M-V": 7.04, "PBE0-D3(BJ)": 7.29, "r²SCAN-D4": 7.34, "B2GP-PLYP-D3(BJ)": 7.17, "CCSD(T)": 7.2}, {"member": "BF2(NH2)", "ωB97M-V": 10.94, "PBE0-D3(BJ)": 10.85, "r²SCAN-D4": 10.76, "B2GP-PLYP-D3(BJ)": 10.91, "CCSD(T)": 10.96}], "agreement": {"margin": 0.05, "all methods": {"on_each_member's_sign": {"agree": 3, "disagree": 0}, "on_each_pair's_order": {"agree": 3, "disagree": 0}}, "PBE0-D3(BJ) against ωB97M-V": {"on_each_member's_sign": {"agree": 3, "disagree": 0}, "on_each_pair's_order": {"agree": 3, "disagree": 0}, "mean_difference": -0.0333, "mean_absolute_difference_as_percent_of_the_mean_size": 2.2, "mean_absolute_difference_in_changes_between_members_as_percent_of_their_mean_size": 13.1}, "r²SCAN-D4 against ωB97M-V": {"on_each_member's_sign": {"agree": 3, "disagree": 0}, "on_each_pair's_order": {"agree": 3, "disagree": 0}, "mean_difference": -0.0967, "mean_absolute_difference_as_percent_of_the_mean_size": 3.3, "mean_absolute_difference_in_changes_between_members_as_percent_of_their_mean_size": 18.2}, "B2GP-PLYP-D3(BJ) against ωB97M-V": {"on_each_member's_sign": {"agree": 3, "disagree": 0}, "on_each_pair's_order": {"agree": 3, "disagree": 0}, "mean_difference": -0.0333, "mean_absolute_difference_as_percent_of_the_mean_size": 1.3, "mean_absolute_difference_in_changes_between_members_as_percent_of_their_mean_size": 8.5}, "CCSD(T) against ωB97M-V": {"on_each_member's_sign": {"agree": 3, "disagree": 0}, "on_each_pair's_order": {"agree": 3, "disagree": 0}, "mean_difference": 0.07, "mean_absolute_difference_as_percent_of_the_mean_size": 0.8, "mean_absolute_difference_in_changes_between_members_as_percent_of_their_mean_size": 3.6}}}, {"quantity": "the peak of the total cross section for ionisation by electrons, in Å²", "methods_and_checks": ["The binary-encounter-Bethe (BEB) model, on PySCF's Hartree–Fock orbitals with its threshold moved to DFT's ionisation energy, or on G₀W₀'s levels from ωB97X-D3(BJ). Both have core potentials beyond Ne. On 13 measured peak cross sections of main-group molecules (etchants, CO2 and halides of Si, Ga, Ge and Sn), BEB on Hartree–Fock's levels is off by a mean of 1.54 Å² (20.6%), and it misses the limits that were set beforehand (20% in values, 50% in their differences, and 85% of those with the right sign). On those 13, BEB on G₀W₀'s levels is off by 22.7%, and misses the limits too. On 7 more (alcohols, oxides of nitrogen and C2H2), which are too few to judge, the two are off by 12.5% and 20.6%, or 16.1% and 19.5% with a rough value for SiMe4."], "members": [{"member": "B(NH2)", "BEB on Hartree–Fock's levels": 4.62, "BEB on G₀W₀'s levels": 4.82}, {"member": "BF(NH2)", "BEB on Hartree–Fock's levels": 5.05, "BEB on G₀W₀'s levels": 5.55}, {"member": "BF2(NH2)", "BEB on Hartree–Fock's levels": 5.56, "BEB on G₀W₀'s levels": 6.28}], "agreement": {"BEB on G₀W₀'s levels against BEB on Hartree–Fock's levels": {"on_each_member's_sign": {"agree": 3, "disagree": 0}, "on_each_pair's_order": {"agree": 3, "disagree": 0}, "mean_difference": 0.473, "mean_absolute_difference_as_percent_of_the_mean_size": 9.3, "mean_absolute_difference_in_changes_between_members_as_percent_of_their_mean_size": 55.3}}}, {"quantity": "the mean static electronic polarisability, in Å³", "methods_and_checks": ["ωB97M-V without its VV10 term, in PySCF, with all electrons in x2c-TZVPPall and diffuse functions. The polarisability is the electronic part alone, from the dipole in small static fields. The check that follows covers only the members that are marked as within it. On 16 measured polarisabilities (of hydrides, halides, three metallocenes and OsO4), ωB97M-V is off by a mean of 0.31 Å³ (3.6%), which passes the limit of 6% that was set beforehand, as do its trends."], "members": [{"member": "B(NH2)", "ωB97M-V": 4.76}, {"member": "BF(NH2)", "ωB97M-V": 4.33}, {"member": "BF2(NH2)", "ωB97M-V": 3.68}]}]}